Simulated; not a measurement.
{"title": "A matched pair for the selective deposition of ZrO₂: Zr(NMe₂)₄, with BuSH as the inhibitor, on TiN(100) and on ZrO₂", "precursor": "Zr(NMe₂)₄ [tetrakis(dimethylamido)zirconium]", "inhibitor": "BuSH [butanethiol]", "co-reactant": "H₂O [water]", "series": ["Selective deposition: Zr(NMe₂)₄ [tetrakis(dimethylamido)zirconium], after each inhibitor, on two surfaces. The first is bare TiN(100), and the second is hydroxylated monoclinic ZrO₂(-111), with 4.5 bridging OH per nm²"], "method": "Plane-wave PAW DFT, on periodic slabs. Learned potentials quenched any glass and proposed the poses and paths, and r²SCAN+rVV10 refined the lowest, so it gives the structures, bond lengths and charges. The other functionals' energies are single points on those structures, with hybrids only where the slab has a gap. A lower pose or path may exist, and only a few sorts of first reaction were searched. On a layer those were up to three sorts at what is left of the surface, and one attack on the inhibitor.", "known_errors": "Such calculations failed our test of whether they predict a measured selectivity. A kinetic rule, which we fixed beforehand, turned their energies into a call of growth on one surface, on the other, or with no selectivity. It was right for 22 of 50 published cases (44%), where always saying “no selectivity” is right for 25. Of the 25 selective cases it got 6 and had 3 backwards, and it called 9 of the other 25 selective. Where all the functionals agreed it was right for 19 of 38. On 24 further cases it got 11, as does that same guess. This tests the slabs, the energies and that rule together, and says nothing of any one energy's accuracy. The simpler comparisons of rates that are given here weren't tested themselves, and neither they nor the methods' agreement should be read as a forecast of whether or where a film grows. Each surface is one small, ideal patch, which is taken to stay as it is. A rate is that of the most reactive site that was found, however scarce, so a face with few such sites can seem as reactive as one with many. Steps, grain boundaries, dirt, later reactions, the precursor's decomposition in the gas and the growth of nuclei are left out, so a ratio of first steps' rates isn't a film's selectivity. This method's transition states missed our check against measurements: r²SCAN+rVV10 put 18 of 19, mostly of small molecules on silicon and metals, lower against the gas than experiments do, and was off by 0.38 eV on average (76% of their mean size, or 3.7 decades in a rate at 250 °C), and rev-vdW-DF2 by 0.30 eV (59%). A second check judged r²SCAN+rVV10's mean errors by pass marks that we fixed beforehand. Its measurements are mostly of small molecules, and its desorptions mostly of weakly bound ones, near 200 K. The 55 free-energy barriers to desorption from metals were 22% off, mostly too high, which passes, but is no better than guessing one value for all (rev-vdW-DF2 was 30% off, mostly too low, and misses). Without Au and Ag r²SCAN+rVV10's error is 32%, which would miss. The 31 on bare oxides and graphite were 18% off, which passes (rev-vdW-DF2 was 29% off, and misses). The 20 prefactors of desorption were 1.5 decades off, mostly too high, which only just passes, but is no better than guessing one value for all. The 16 free-energy barriers to a first reaction on metals were 26% off, mostly too low, which misses (rev-vdW-DF2 was 26% off, mostly too low, and misses). The 14 free-energy barriers to a layer's decomposition on metals were 51% off, mostly too high, which misses, and is no better than guessing one value for all (rev-vdW-DF2 was 50% off, and misses). The worst was four times too high, in a perfect layer that left its fragments no free site, and 3 more layers gave no value. The 10 chances that a precursor reacts at a collision were 4.2 decades off, too high in 8, which misses, and is no better than guessing one value for all (rev-vdW-DF2 was 4.0 decades off, too high in 8, and misses). About half of those references are our estimates from the dose that saturates a face, whereas the calculation is for its best site. The 12 chances that H₂ or CH₄ reacts at a collision with a metal were 1.6 decades off, too high in 12, which passes (rev-vdW-DF2 was 1.0 decades off, too high in 10, and passes). The 43 full layers' densities were 27% off, which misses. On metals the outcome was right for 42 of 43 molecules that react on heating, and 18 of 27 that leave whole, which misses. Another 5 of its slowest cases hadn't ended. No rate was checked for a precursor of Mo, Ru or Hf, on a native oxide, or for any precursor on a layer. ", "definitions": "Energies are electronic ones, in eV, with no zero-point term. A binding energy, a top and a reaction energy count from the surface and the molecule apart, and are negative where they lie lower. A reaction's top is its highest saddle, or what stands in for one, and its products may lie higher still. Its barrier is that top above the whole molecule's bound state, as it's given. No barrier was searched between that state and the gas or a path's start, so the desorption barrier is taken as the binding's size. A reaction's values are those of the site where its path was followed, and its product may lie lower at another. A table of the fastest reaction's rates takes each method's own fastest at each temperature. But on a layer each reaction's way in from the gas was followed too, and gives the top where it's the harder step. A layer's loss counts from the intact layer, with any co-reactant apart. It's that of one of the better-held molecules, so a weaker one may go sooner, and the last ones later. A method that has no value for it is given r²SCAN+rVV10's in the fates. Those and the uptakes are a freshly dosed layer's, before any co-reactant. A star marks what is bound to the surface, and ·H a molecule or ligand that has taken up a hydrogen.", "rates": {"about": "Rates are by transition-state theory, from each named method's energies on r²SCAN+rVV10's structures, with a value for each temperature. The spread is the range of the methods' logarithms. rev-vdW-DF2 and optB88-vdW are close kin, so their agreement shows little. Gases are ideal, with their translation, rigid rotation, symmetry number and spin. Calculated vibrations are r²SCAN+rVV10's harmonic ones, of the whole molecule and of the surface's light atoms that it engages. A small imaginary one counts as real, and any under 50 cm⁻¹ is raised to that. Estimated vibrations come from a rule of ours, which turns a gas's rigid motions into soft vibrations and is fitted to calculated ones, so their prefactors are only typical ones. On 919 calculated states, most of them outside that fit, it misses the free energy's thermal part by 12% on average (about 13-fold in a rate at 280 °C), and by far more with bulky ligands, so it's shifted to match a like calculated state where there is one. For a bulky precursor that is bonded or reacting on an insulator's layer, that shift instead comes from fits of ours to how tightly its structure is held, made on about 4,000 calculated states. With each face left out in turn, they miss those states' thermal part by 5% on average (about threefold in a rate at 250 °C). They're less sure in the most crowded states, and at a top that is no saddle. On a conductor's layer the same fits are used, and are less sure, since they were made on insulators. They're corrected there by half of their mean miss on the clean face, for that precursor or else for others. Every site is taken to cover 0.2 nm², to match the calculated one, to ignore its neighbours and to trap each molecule that strikes it while it's empty. Desorption follows from that by detailed balance. “At once” marks a constant over kT/h, about 10¹³ s⁻¹, where this theory fails and no spread is given. A reaction's rate is how fast an unreacted site is converted for good, if that were its only reaction. A product can fall back until its by-product leaves, or until a further step uses it up, which is assumed to take a second. Only the time that a site spends unreacted is counted, so a rate can exceed that step's. A reaction with no barrier, whose product lies below the bound molecule, is taken straight from the gas, with no wait as that molecule, so its rate is an upper limit. A layer's group that leaves as a molecule counts as lost only once it's in the gas. An H atom that splits off an arriving molecule on a metal is assumed not to return. The rate includes the wait for a molecule, so it can't exceed the collisions, and methods that all reach that limit may still differ on the barrier. Tunnelling, other conformers and a weakly bound molecule's free gliding are left out, so the spread isn't the whole error. These are single steps on an ideal face, and not rates of growth.", "celsius": [150, 250, 350], "pressures_Pa": {"precursor": 10, "inhibitor": 100, "co-reactant": 100}}, "surfaces": {"TiN(100)": {"is": "bare TiN(100)", "work_function_eV": {"r²SCAN+rVV10": 2.79}}, "ZrO₂": {"is": "hydroxylated monoclinic ZrO₂(-111), with 4.5 bridging OH per nm²", "note": "Every OH bridges two Zr, whereas half of those on the like face of HfO₂ are terminal, so the two differ in their sites as well as their cation.", "slab's_band_edges_from_the_vacuum_eV": {"r²SCAN+rVV10": {"highest_filled": -6.52, "lowest_empty": -2.09}, "HSE06-D3(BJ)": {"highest_filled": -7.22, "lowest_empty": -1.67}}}}, "precursor_on_the_clean_surfaces": {"TiN(100)": {"cell": "1.16 nm², 104 atoms before the gas, 3×3 k-points and 510 eV", "whole_molecule": {"held_by": "1 bond between its Zr and the face's N and 3 bonds between its N and the face's Ti", "shortest_distances_Å": {"its Zr to the face's N": 2.33, "its N to the face's Ti": 2.27}, "its_most_stretched_bond": "Zr–N, by 8%", "bader_charge_of_the_bound_molecule_e": -0.29, "binding_energy_eV": {"r²SCAN+rVV10": -3.19, "rev-vdW-DF2": -2.66, "optB88-vdW": -2.96, "spread": "0.53 eV (17%)"}, "vibrations": "calculated", "desorption": {"log10_prefactor_per_second_at_250_C": 23.9, "log10_rate_constant_per_second": {"r²SCAN+rVV10": [-12.9, -5.8, -1.1], "rev-vdW-DF2": [-6.6, -0.8, 3.2], "optB88-vdW": [-10.1, -3.6, 0.8], "spread": [6.3, 5.0, 4.3]}}}, "fastest_reaction_by_r²SCAN+rVV10_at_250_C": {"equation": "Zr(NMe₂)₄ → C₈H₂₃N₄Zr* + H*, by C–H scission, on the face's metal atoms", "doubts": ["Some of these results are doubtful; see the notes after them."], "sort": "scission of one of its C–H bonds on the face's metal atoms", "lengths_at_its_top_Å": {"C–H, parting": 1.53}, "reaction_energy_eV": {"r²SCAN+rVV10": -3.23, "rev-vdW-DF2": -2.49, "optB88-vdW": -2.82, "spread": "0.74 eV (23%)"}, "vibrations": "calculated", "log10_prefactor_per_second_at_250_C": 12.3, "notes_on_the_results": {"doubts": ["By r²SCAN+rVV10 at 250 °C its H could return within a second, so its rate holds only if that H is carried off.", "On its path the molecule comes near its periodic image, so the values include that contact."]}}, "other_reactions": [{"equation": "Zr(NMe₂)₄ → Zr(NMe₂)₃* + NMe₂*", "doubts": ["Some of these results are doubtful; see the notes after them."], "r²SCAN+rVV10": {"reaction_energy_eV": -2.54}, "notes_on_the_results": {"doubts": ["At 250 °C its product mostly falls back.", "On its path the molecule comes near its periodic image, so the values include that contact."]}}, {"equation": "Zr(NMe₂)₄ → C₈H₂₃N₄Zr* + H*, by C–H scission, with the H going to the face's N", "r²SCAN+rVV10": {"reaction_energy_eV": -2.06}, "notes_on_the_results": {"doubts": ["At 250 °C its product mostly falls back."]}}]}, "ZrO₂": {"cell": "1.33 nm², 126 atoms before the gas, 1×1 k-points and 540 eV", "doubts": ["Some of these results are doubtful; see the notes after them."], "whole_molecule": {"held_by": "2 bonds between its Zr and the face's O, 2 bonds between its N and the face's Zr and 1 hydrogen bond between its N and the face's H", "shortest_distances_Å": {"its Zr to the face's O": 2.18, "its N to the face's Zr": 2.41, "its N to the face's H": 1.94}, "its_most_stretched_bond": "Zr–N, by 14%", "bader_charge_of_the_bound_molecule_e": 0.07, "binding_energy_eV": {"r²SCAN+rVV10": -3.07, "rev-vdW-DF2": -2.44, "optB88-vdW": -2.83, "HSE06-D3(BJ)": -3.25, "ωB97M-V": -3.32, "spread": "0.88 eV (29%)"}, "vibrations": "calculated", "desorption": {"log10_prefactor_per_second_at_250_C": 25.5, "log10_rate_constant_per_second": {"r²SCAN+rVV10": [-9.2, -2.6, 1.9], "rev-vdW-DF2": [-1.7, 3.5, 7.0], "optB88-vdW": [-6.4, -0.2, 3.9], "HSE06-D3(BJ)": [-11.4, -4.3, 0.5], "ωB97M-V": [-12.2, -5.0, -0.1], "spread": [10.5, 8.5, 7.1]}}}, "fastest_reaction_by_r²SCAN+rVV10_at_250_C": {"equation": "O–H* + Zr(NMe₂)₄ → O–Zr(NMe₂)₃* + HNMe₂", "doubts": ["Its top is the highest structure on the lowest way through all that DFT's search calculated, and may be no true saddle.", "Some of these results are doubtful; see the notes after them."], "sort": "exchange of its NMe₂ with the face's O–H", "lengths_at_its_top_Å": {"O–H, parting": 1.18, "H–N, forming": 1.37, "Zr–O, forming": 2.15}, "reaction_energy_with_the_by_product_in_the_gas_eV": {"r²SCAN+rVV10": -3.21, "rev-vdW-DF2": -2.76, "optB88-vdW": -3.01, "HSE06-D3(BJ)": -3.55, "ωB97M-V": -3.41, "spread": "0.79 eV (25%)"}, "desorption_barrier_of_the_by_product_eV": {"r²SCAN+rVV10": 0.7, "rev-vdW-DF2": 0.63, "optB88-vdW": 0.76, "HSE06-D3(BJ)": 0.72, "ωB97M-V": 0.69, "spread": "0.13 eV (19%)"}, "vibrations": "calculated", "log10_prefactor_per_second_at_250_C": 13.0, "notes_on_the_results": {"doubts": ["An approximate top stands in for its transition state, so its rate is rough."]}}, "other_reactions": [{"equation": "Zr(NMe₂)₄ → Zr(NMe₂)₃* + NMe₂*, with further changes of bonds", "doubts": ["Some of these results are doubtful; see the notes after them."], "r²SCAN+rVV10": {"reaction_energy_eV": -4.16}, "notes_on_the_results": {"doubts": ["Another proposed path, which might be lower, came to nothing in DFT.", "Bonds other than its own changed too, and the energies include that.", "A path with a saddle 0.12 eV lower was passed over, for its poorer product or its other stages."]}}], "notes_on_the_results": {"doubts": ["The face has rearranged under the bound molecule, in that 1 of its Zr–O bonds parted. The binding includes that, and no barrier to it was searched for."]}}}, "inhibitor_on_the_clean_surfaces": {"TiN(100)": {"cell": "1.16 nm², 104 atoms before the gas, 3×3 k-points and 510 eV", "whole_molecule": {"held_by": "1 bond between its S and the face's Ti", "shortest_distances_Å": {"its S to the face's Ti": 2.68}, "bader_charge_of_the_bound_molecule_e": -0.04, "binding_energy_eV": {"r²SCAN+rVV10": -1.06, "rev-vdW-DF2": -0.93, "optB88-vdW": -1.07, "spread": "0.14 eV (13%)"}, "vibrations": "calculated", "desorption": {"log10_prefactor_per_second_at_250_C": 17.6, "log10_rate_constant_per_second": {"r²SCAN+rVV10": [6.0, 8.3, 9.8], "rev-vdW-DF2": [7.6, 9.6, 10.8], "optB88-vdW": [5.9, 8.2, 9.7], "spread": [1.7, 1.4, 1.1]}}}, "fastest_reaction_by_r²SCAN+rVV10_at_250_C": {"equation": "BuSH → SBu* + H*, by S–H scission, with the H going to the face's N", "doubts": ["Some of these results are doubtful; see the notes after them."], "sort": "scission of its S–H bond at the face's N", "lengths_at_its_top_Å": {"S–H, parting": 1.55, "H–N, forming": 1.45}, "bader_charge_of_the_gas's_atoms_at_its_end_e": -0.27, "reaction_energy_eV": {"r²SCAN+rVV10": -1.1, "rev-vdW-DF2": -0.86, "optB88-vdW": -0.99, "spread": "0.24 eV (22%)"}, "vibrations": "calculated and estimated", "log10_prefactor_per_second_at_250_C": 13.4, "notes_on_the_results": {"doubts": ["By r²SCAN+rVV10 at 250 °C its H could return within a second, so its rate holds only if that H is carried off."]}}, "other_reactions": [{"equation": "BuSH → SBu* + H*, by S–H scission, on the face's metal atoms", "r²SCAN+rVV10": {"reaction_energy_eV": -1.4}}, {"equation": "BuSH → SH* + C₄H₉*", "r²SCAN+rVV10": {"reaction_energy_eV": -1.64}}]}, "ZrO₂": {"cell": "1.33 nm², 126 atoms before the gas, 1×1 k-points and 540 eV", "doubts": ["Some of these results are doubtful; see the notes after them."], "whole_molecule": {"held_by": "1 bond between its S and the face's Zr and 1 hydrogen bond between its H and the face's O", "shortest_distances_Å": {"its S to the face's Zr": 2.84, "its H to the face's O": 1.76}, "its_most_stretched_bond": "S–H, by 3%", "bader_charge_of_the_bound_molecule_e": 0.04, "binding_energy_eV": {"r²SCAN+rVV10": -1.14, "rev-vdW-DF2": -1.01, "optB88-vdW": -1.18, "HSE06-D3(BJ)": -1.36, "ωB97M-V": -1.11, "spread": "0.35 eV (31%)"}, "vibrations": "calculated", "desorption": {"log10_prefactor_per_second_at_250_C": 17.8, "log10_rate_constant_per_second": {"r²SCAN+rVV10": [5.2, 7.6, 9.2], "rev-vdW-DF2": [6.8, 8.9, 10.3], "optB88-vdW": [4.8, 7.3, 9.0], "HSE06-D3(BJ)": [2.6, 5.5, 7.5], "ωB97M-V": [5.6, 8.0, 9.6], "spread": [4.2, 3.4, 2.8]}}}, "fastest_reaction_by_r²SCAN+rVV10_at_250_C": {"equation": "OH* + BuSH → SBu* + H₂O", "sort": "condensation of its S–H with the face's O–H group", "reaction_energy_with_the_by_product_in_the_gas_eV": {"r²SCAN+rVV10": -0.15, "rev-vdW-DF2": -0.1, "optB88-vdW": -0.18, "HSE06-D3(BJ)": -0.51, "ωB97M-V": -0.18, "spread": "0.41 eV (273%)"}, "the_same_with_the_product_settled_to_a_lower_form_which_the_rates_do_not_use_eV": {"r²SCAN+rVV10": -0.37, "rev-vdW-DF2": -0.31, "optB88-vdW": -0.4, "HSE06-D3(BJ)": -0.7, "ωB97M-V": -0.41, "spread": "0.39 eV (105%)"}, "desorption_barrier_of_the_by_product_eV": {"r²SCAN+rVV10": 1.13, "rev-vdW-DF2": 1.0, "optB88-vdW": 1.06, "HSE06-D3(BJ)": 1.04, "ωB97M-V": 1.07, "spread": "0.13 eV (12%)"}, "vibrations": "calculated", "notes_on_the_results": {"doubts": ["No barrier was found on the path to its product."]}}, "other_reactions": [{"equation": "BuSH → SBu* + H*, by S–H scission", "doubts": ["Some of these results are doubtful; see the notes after them."], "r²SCAN+rVV10": {"reaction_energy_eV": -1.33}, "notes_on_the_results": {"doubts": ["At 250 °C its product mostly falls back.", "Its reaction energy is that of a lower form of the product, to which no way was calculated."]}}], "notes_on_the_results": {"doubts": ["The face has rearranged under the bound molecule, in that 1 of its Zr–O bonds parted. The binding includes that, and no barrier to it was searched for."]}}}, "inhibitor_layers": {"TiN(100)": {"form": "a layer of C₄H₉S from BuSH, held by S–Ti bonds (BuSH → C₄H₉S* + ½ H₂)", "doubts": ["Some of these results are doubtful; see the notes after them."], "molecules_in_the_cell": 10, "molecules_per_nm2": 5.6, "height_Å": 7.6, "bonds_to_the_face": {"S–Ti": {"for_each_molecule": 1.8, "mean_Å": 2.59}}, "share_of_the_face_hidden_from_above": 1.0, "widest_opening_from_above_Å": 0.1, "widest_opening_with_one_missing_Å": 0.3, "energy_of_adding_the_first_eV": {"r²SCAN+rVV10": -1.57, "rev-vdW-DF2": -1.33, "optB88-vdW": -1.49, "spread": "0.24 eV (15%)"}, "loss_by_heat": {"equation": "C₄H₉S* → C₄H₉* + S*", "doubts": ["Like thiolates on this face pass their alkyl to a neighbour's S, over far lower tops. No such path was calculated here, so the layer may go sooner than this.", "Some of these results are doubtful; see the notes after them."], "reaction_energy_eV": {"r²SCAN+rVV10": 2.25, "rev-vdW-DF2": 2.47, "optB88-vdW": 2.38, "spread": "0.22 eV (10%)"}, "vibrations": "calculated and estimated", "notes_on_the_results": {"doubts": ["By r²SCAN+rVV10 at 250 °C its product mostly falls back, so its rate of crossing is an upper limit on its decomposing by this path.", "A stretch of its way has no located saddle, and a higher one may lie there.", "In C₄H₉S* → C₄H₉* + S* nothing was followed to the gas. Its products lie where the path ended, which may be far above their lowest places. So the molecule may decompose nearly as fast as it crosses that top.", "The layer is crowded, in that its weakest molecule gains up to 0.6 eV less than a lone one in r²SCAN+rVV10. Any one molecule's loss can relieve that, so a fast loss may only thin the layer."]}}, "loss_by_H₂O": {"equation": "C₄H₉S* + H₂O → BuSH + OH*", "doubts": ["Some of these results are doubtful; see the notes after them."], "reaction_energy_with_the_by_product_in_the_gas_eV": {"r²SCAN+rVV10": 0.36, "rev-vdW-DF2": 0.4, "optB88-vdW": 0.53, "spread": "0.17 eV (47%)"}, "vibrations": "calculated", "log10_rate_per_molecule_per_second": {"r²SCAN+rVV10": [4.9], "rev-vdW-DF2": [4.6, 4.9, 4.6], "optB88-vdW": [3.1, 4.0, 4.5]}, "notes_on_the_results": {"doubts": ["This is of H₂O's binding. The face has rearranged under the bound molecule, in that 1 of its Ti–S bonds parted. The binding includes that, and no barrier to it was searched for.", "The layer is crowded, in that its weakest molecule gains up to 0.6 eV less than a lone one in r²SCAN+rVV10. Any one molecule's loss can relieve that, so a fast loss may only thin the layer."]}}, "notes_on_the_results": {"doubts": ["The program warned of the cell with 8 molecules (density in vacuum).", "The program warned of the cell with 10 molecules (density in vacuum).", "The program warned of the cell with 11 molecules (density in vacuum)."]}}, "ZrO₂": {"form": "a layer of C₄H₉S from BuSH, held by S–Zr bonds, in place of some of the face's OH (BuSH + OH* → C₄H₉S* + H₂O)", "height_Å": 4.5, "bonds_to_the_face": {"S–Zr": {"for_each_molecule": 1.8, "mean_Å": 2.69}}, "share_of_the_face_hidden_from_above": 0.85, "widest_opening_from_above_Å": 2.2, "widest_opening_with_one_missing_Å": 3.6, "face's_protons_left_in_the_cell": {"O–H": 2}, "energy_of_adding_the_first_eV": {"r²SCAN+rVV10": -0.37, "rev-vdW-DF2": -0.32, "optB88-vdW": -0.41, "HSE06-D3(BJ)": -0.7, "ωB97M-V": -0.4, "spread": "0.38 eV (103%)"}, "loss_by_heat": {"equation": "C₄H₉S* + H* → BuSH", "doubts": ["Some of these results are doubtful; see the notes after them."], "note": "In r²SCAN+rVV10 its top is crossed far faster than this, and the rate is set by the escape of what leaves.", "reaction_energy_with_the_by_product_adsorbed_eV": {"r²SCAN+rVV10": 0.92, "rev-vdW-DF2": 0.84, "optB88-vdW": 0.81, "HSE06-D3(BJ)": 1.05, "ωB97M-V": 1.01, "spread": "0.24 eV (26%)"}, "reaction_energy_with_the_by_product_in_the_gas_eV": {"r²SCAN+rVV10": 2.0, "rev-vdW-DF2": 1.76, "optB88-vdW": 1.96, "HSE06-D3(BJ)": 2.24, "ωB97M-V": 2.14, "spread": "0.48 eV (24%)"}, "vibrations": "calculated", "notes_on_the_results": {"doubts": ["The step C₄H₉S* + H* → BuSH uses up a cell's 2 remaining acidic H, so by itself it can take at most 2 of its 4 molecules, and only thins the layer.", "The layer is crowded, in that its weakest molecule gains 0.4 eV less than a lone one in r²SCAN+rVV10. Any one molecule's loss can relieve that, so a fast loss may only thin the layer."]}}, "loss_by_H₂O": {"equation": "C₄H₉S* + H₂O → BuSH + OH*", "doubts": ["Some of these results are doubtful; see the notes after them."], "note": "In r²SCAN+rVV10 its top is crossed far faster than this, and the rate is set by the escape of what leaves.", "reaction_energy_with_the_by_product_adsorbed_eV": {"r²SCAN+rVV10": -0.5, "rev-vdW-DF2": -0.42, "optB88-vdW": -0.5, "HSE06-D3(BJ)": -0.25, "ωB97M-V": -0.48, "spread": "0.25 eV (50%)"}, "reaction_energy_with_the_by_product_in_the_gas_eV": {"r²SCAN+rVV10": 0.52, "rev-vdW-DF2": 0.51, "optB88-vdW": 0.68, "HSE06-D3(BJ)": 0.9, "ωB97M-V": 0.6, "spread": "0.39 eV (75%)"}, "vibrations": "calculated", "log10_rate_per_molecule_per_second": {"r²SCAN+rVV10": [1.8, 2.9, 3.6], "rev-vdW-DF2": [2.0, 3.4], "optB88-vdW": [0.0, 1.4, 2.3], "HSE06-D3(BJ)": [-2.6, -0.7, 0.5], "ωB97M-V": [0.9, 2.1, 2.8]}, "notes_on_the_results": {"doubts": ["The layer is crowded, in that its weakest molecule gains 0.4 eV less than a lone one in r²SCAN+rVV10. Any one molecule's loss can relieve that, so a fast loss may only thin the layer."]}}}}, "precursor_on_a_full_layer": {"TiN(100)": {"cell": "1.78 nm², with 300 atoms in the slab and its layer, 2×2 k-points and a cutoff of 510 eV", "not_searched": ["The clean face's reaction Zr(NMe₂)₄ → C₈H₂₃N₄Zr* + H*, by C–H scission, with the H going to the face's N wasn't searched here.", "The clean face's reaction Zr(NMe₂)₄ → Zr(NMe₂)₃* + NMe₂* wasn't searched here."], "whole_molecule": {"held_by": "no bond or hydrogen bond, going by distances", "shortest_distances_Å": {"its H to an inhibitor's H": 2.24}, "height_of_its_Zr_above_the_undisturbed_layer's_highest_heavy_atom_Å": 4.1, "bader_charge_of_the_bound_molecule_e": 0.01, "binding_energy_eV": {"r²SCAN+rVV10": -0.56, "rev-vdW-DF2": -0.49, "optB88-vdW": -0.75, "spread": "0.26 eV (46%)"}, "vibrations": "estimated", "desorption": {"log10_rate_constant_per_second": {"r²SCAN+rVV10": ["at once", "at once", "at once"], "rev-vdW-DF2": ["at once", "at once", "at once"], "optB88-vdW": [11.4, 12.9, "at once"]}}}, "notes_on_the_results": {"doubts": ["The search met a form of the layer that lies 0.61 eV below the one that it was given, and its energies count from that."]}}, "ZrO₂": {"note": "These take the layer as given, though r²SCAN+rVV10 doesn't show it to stay at 250 or 350 °C.", "cell": "1.33 nm², with 174 atoms in the slab and its layer, 1×1 k-points and a cutoff of 540 eV", "not_searched": ["The products of scission of its Zr–NMe₂ bond didn't keep their bonds as DFT relaxed them."], "whole_molecule": {"held_by": "bonding of its N to the face's Zr and bonding of its Zr to an inhibitor's S", "shortest_distances_Å": {"its Zr to an inhibitor's S": 2.84, "its N to the face's Zr": 2.45}, "height_of_its_Zr_above_the_undisturbed_layer's_highest_heavy_atom_Å": -1.8, "bader_charge_of_the_bound_molecule_e": 0.03, "binding_energy_eV": {"r²SCAN+rVV10": -1.08, "rev-vdW-DF2": -0.71, "optB88-vdW": -1.16, "HSE06-D3(BJ)": -1.08, "ωB97M-V": -1.31, "spread": "0.60 eV (56%)"}, "vibrations": "estimated", "desorption": {"log10_rate_constant_per_second": {"r²SCAN+rVV10": ["at once", "at once", "at once"], "rev-vdW-DF2": ["at once", "at once", "at once"], "optB88-vdW": [12.0, "at once", "at once"], "HSE06-D3(BJ)": ["at once", "at once", "at once"], "ωB97M-V": [10.2, 13.0, "at once"]}}}, "fastest_reaction_by_r²SCAN+rVV10_at_250_C": {"equation": "[C₄H₉S]* + Zr(NMe₂)₄ → NMe₂* + [C₄H₉S]Zr(NMe₂)₃, where the inhibitor's group is in square brackets", "doubts": ["Some of these results are doubtful; see the notes after them."], "sort": "an attack at the S that anchors the inhibitor, with a ligand going to the face's Zr", "reaction_energy_with_the_by_product_in_the_gas_eV": {"r²SCAN+rVV10": 0.34, "rev-vdW-DF2": 0.36, "optB88-vdW": 0.39, "HSE06-D3(BJ)": 0.47, "ωB97M-V": 0.4, "spread": "0.13 eV (38%)"}, "vibrations": "estimated", "notes_on_the_results": {"doubts": ["Its energy rises all the way to its products, with no transition state.", "The surface without what leaves was built afresh from the undisturbed layer, which gave a lower form than the search's own. No path to that form was searched.", "In that form its ligand is on a like atom near the one that its path reached."]}}, "other_reactions": [{"equation": "O–H* + Zr(NMe₂)₄ → O–Zr(NMe₂)₃* + HNMe₂", "doubts": ["Some of these results are doubtful; see the notes after them."], "r²SCAN+rVV10": {"reaction_energy_with_the_by_product_in_the_gas_eV": -1.47}, "notes_on_the_results": {"doubts": ["Its saddle wasn't followed down to the reactants and the products.", "Other bonds changed too, or an inhibitor was pushed up, and the energies include that."]}}]}}, "precursor_on_a_layer_with_one_molecule_missing": {"TiN(100)": {"cell": "1.78 nm², with 286 atoms in the slab and its layer, 2×2 k-points and a cutoff of 510 eV", "not_searched": ["The clean face's reaction Zr(NMe₂)₄ → C₈H₂₃N₄Zr* + H*, by C–H scission, with the H going to the face's N wasn't searched here.", "The clean face's reaction Zr(NMe₂)₄ → Zr(NMe₂)₃* + NMe₂* wasn't searched here.", "The products of scission of one of its C–H bonds on the face's metal atoms didn't keep their bonds as DFT relaxed them."], "whole_molecule": {"held_by": "no bond or hydrogen bond, going by distances", "shortest_distances_Å": {"its N to an inhibitor's H": 2.6}, "height_of_its_Zr_above_the_undisturbed_layer's_highest_heavy_atom_Å": 3.2, "bader_charge_of_the_bound_molecule_e": 0.02, "binding_energy_eV": {"r²SCAN+rVV10": -0.63, "rev-vdW-DF2": -0.54, "optB88-vdW": -0.84, "spread": "0.30 eV (48%)"}, "vibrations": "estimated", "desorption": {"log10_rate_constant_per_second": {"r²SCAN+rVV10": [12.7, "at once", "at once"], "rev-vdW-DF2": ["at once", "at once", "at once"], "optB88-vdW": [10.3, 12.0, 13.1]}}}, "notes_on_the_results": {"doubts": ["The search met a form of the layer that lies 0.19 eV below the one that it was given, and its energies count from that."]}}, "ZrO₂": {"note": "These take the layer as given, though r²SCAN+rVV10 doesn't show it to stay at 250 or 350 °C.", "cell": "1.33 nm², with 162 atoms in the slab and its layer, 1×1 k-points and a cutoff of 540 eV", "whole_molecule": {"held_by": "bonding of its Zr to an inhibitor's S and bonding of its N to the face's Zr", "shortest_distances_Å": {"its N to the face's Zr": 2.45, "its Zr to an inhibitor's S": 2.64}, "height_of_its_Zr_above_the_undisturbed_layer's_highest_heavy_atom_Å": -1.7, "bader_charge_of_the_bound_molecule_e": 0.02, "binding_energy_eV": {"r²SCAN+rVV10": -1.59, "rev-vdW-DF2": -1.17, "optB88-vdW": -1.62, "HSE06-D3(BJ)": -1.69, "ωB97M-V": -1.85, "spread": "0.68 eV (43%)"}, "vibrations": "estimated", "desorption": {"log10_prefactor_per_second_at_250_C": 24.2, "log10_rate_constant_per_second": {"r²SCAN+rVV10": [6.5, 9.9, 12.2], "rev-vdW-DF2": [11.5, "at once", "at once"], "optB88-vdW": [6.1, 9.6, 11.9], "HSE06-D3(BJ)": [8.9, 11.3], "ωB97M-V": [3.3, 7.3, 10.0]}}}, "fastest_reaction_by_r²SCAN+rVV10_at_250_C": {"equation": "O–H* + Zr(NMe₂)₄ → O–Zr(NMe₂)₃* + HNMe₂", "doubts": ["Some of these results are doubtful; see the notes after them."], "sort": "exchange of its NMe₂ with the face's O–H", "lengths_at_its_top_Å": {"O–H, parting": 1.15, "H–N, forming": 1.41, "Zr–O, forming": 2.27}, "reaction_energy_with_the_by_product_in_the_gas_eV": {"r²SCAN+rVV10": -0.77, "rev-vdW-DF2": -0.53, "optB88-vdW": -0.9, "HSE06-D3(BJ)": -1.02, "ωB97M-V": -0.9, "spread": "0.49 eV (64%)"}, "desorption_barrier_of_the_by_product_eV": {"r²SCAN+rVV10": 0.71, "rev-vdW-DF2": 0.5, "optB88-vdW": 0.64, "HSE06-D3(BJ)": 0.54, "ωB97M-V": 0.89, "spread": "0.39 eV (55%)"}, "vibrations": "calculated and estimated", "log10_prefactor_per_second_at_250_C": 12.1, "notes_on_the_results": {"doubts": ["Its saddle wasn't followed down to the reactants and the products.", "Other bonds changed too, or an inhibitor was pushed up, and the energies include that."]}}, "other_reactions": [{"equation": "[C₄H₉S]* + Zr(NMe₂)₄ → NMe₂* + [C₄H₉S]Zr(NMe₂)₃, where the inhibitor's group is in square brackets", "doubts": ["Some of these results are doubtful; see the notes after them."], "r²SCAN+rVV10": {"reaction_energy_with_the_by_product_in_the_gas_eV": 0.39}, "notes_on_the_results": {"doubts": ["It rises to its products, with no saddle.", "The surface without what leaves was built afresh from the undisturbed layer, which gave a lower form than the search's own. No path to that form was searched.", "In that form its ligand is on a like atom near the one that its path reached."]}}], "notes_on_the_results": {"doubts": ["The whole precursor binds more strongly once it has entered between the inhibitors, which is listed as a reaction."]}}}, "comparison": {"about": "These are calculated steps on ideal slabs, and no forecast of whether or where a film grows, even where the methods agree. A rule that we built on such steps called 22 of 50 published cases of selective deposition rightly (44%), where always saying “no selectivity” gets 25. What follows comes from the same states as the rates above. The precursor's uptake is how often an empty site gains it for at least a second. Where the bound molecule stays that long, every collision is assumed to count, less any that a calculated saddle before that state turns back. Otherwise it's the collisions times the chance of its likeliest reaction that leaves its central atom there. It has a range where a product can fall back or carry that atom off, or where the whole molecule, if it ignored its neighbours, would fill most sites but leaves within a second, as the further step that uses that state up takes a second or no time. Where r²SCAN+rVV10 has a by-product leave within that second, its calculated exit is the further step, and gives no range. By our own criterion the inhibitor stays where a lone molecule takes the layer's form within 100 s at 100 Pa, and then can't return to the gas within a second. A form that loses an H to a metal, or an acidic one to a bare metallic nitride's N or a metal's adsorbed O (whose hop to the metal is assumed), stays instead unless it's over 0.2 eV uphill in free energy, with that H adsorbed or gone as H₂ at 0.1 Pa, and always where we lack the H's energy. The layer is then taken to be complete, unless heat removes one of its molecules, or takes one over the top of a scission on a metal (other than a β hydrogen's), within a second, which may only thin it, and the precursor then has no rate. Nor has it where a form that wouldn't last crosses such a top, or loses one of two fragments other than H, sooner than it returns to the gas. Otherwise, where no form stays the surface is taken to be clean, though a few molecules may still break there, and where only another form does, whose layer wasn't calculated, the precursor has no rate. A layer is full by our own cut-off on what a further molecule gains, and a missing molecule's site is as it was before the inhibitor came. Further bonds, cross-links and reactions of a molecule's leftover ligands are left out, and only a few sorts of loss were searched. A form that has given off a by-product is assumed not to return, though on a hydroxylated oxide it might, by taking a neighbouring OH's proton.", "the_inhibitor's_fate": {"TiN(100)": {"note": "These leave out a possible way of decomposing, which wasn't searched.", "r²SCAN+rVV10": ["stays", "stays", "stays"], "rev-vdW-DF2": ["stays", "stays", "stays"], "optB88-vdW": ["stays", "stays", "stays"]}, "ZrO₂": {"r²SCAN+rVV10": ["stays", "is thinned by heat", "is thinned by heat"], "rev-vdW-DF2": ["stays", "is thinned by heat", "is thinned by heat"], "optB88-vdW": ["stays", "is thinned by heat", "is thinned by heat"], "HSE06-D3(BJ)": ["stays", "stays", "is thinned by heat"], "ωB97M-V": ["stays", "stays", "is thinned by heat"]}}, "log10_of_the_precursor's_uptake_on_TiN(100)_over_that_on_ZrO₂": {"without the inhibitor": {"r²SCAN+rVV10": [0.0, 0.0, 0.0], "rev-vdW-DF2": [0.0, 0.0, 0.0], "optB88-vdW": [0.0, 0.0, 0.0], "spread": [0.0, 0.0, 0.0]}}, "at_250_C": {"the inhibitor": "By r²SCAN+rVV10, on TiN(100) the inhibitor stays, and on ZrO₂ it is thinned by heat. On TiN(100) the layer's form lasts only if the H that it loses is carried off. On TiN(100) H₂O removes a better-held molecule of the layer in about 10^-5 s (C₄H₉S* + H₂O → BuSH + OH*, +0.4 eV), which may only thin it, as it's crowded. What that leaves can differ from the calculated gap. On TiN(100) the layer may decompose far sooner than calculated, by a scission that wasn't searched. On ZrO₂ heat removes a better-held molecule of the layer in about 10^-1 s (C₄H₉S* + H* → BuSH, +2.0 eV), but that uses up the acidic H, and so only thins it. What that leaves can differ from the calculated gap. On ZrO₂ H₂O removes a better-held molecule of the layer in about 10^-3 s (C₄H₉S* + H₂O → BuSH + OH*, +0.5 eV). What that leaves can differ from the calculated gap. By HSE06-D3(BJ) and ωB97M-V, on ZrO₂ it stays.", "without the inhibitor": "By r²SCAN+rVV10, on TiN(100) the precursor binds by 3.2 eV and stays, and is assumed to be taken up at every collision, which is an upper limit, as any barrier on its way in is left out. On ZrO₂ the precursor binds by 3.1 eV and stays, and is assumed to be taken up at every collision, which is an upper limit, as any barrier on its way in is left out. On ZrO₂ the face has to rearrange to reach its bound state. Its calculated uptake is within tenfold on the two by all 3 methods. It's over 1 s⁻¹ on both by all 3 methods."}}, "run_times": {"about": "Measured hours of all the calculations that this pair draws on, most of which other records share. A card is a GPU.", "programs": ["dft", "dft", "PET-MAD-S 1.6.0", "simple-dftd3 1.7"], "r²SCAN+rVV10": {"core_hours": 2472.86}, "rev-vdW-DF2": {"core_hours": 193.27}, "optB88-vdW": {"core_hours": 202.76}, "HSE06-D3(BJ)": {"core_hours": 115.07, "card_hours": 0.16}, "ωB97M-V": {"core_hours": 618.82, "card_hours": 0.36}, "searches, and other runs": {"core_hours": 1460.71, "card_hours": 0.32}}}